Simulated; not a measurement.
{"formula": "SrO", "space_group": "Fm-3m", "property": "the electronic and static permittivities, Born charges and optical vibrations at Γ", "method": {"name": "the dielectric response, starting from the crystal as relaxed in revPBE", "program": "our DFT code", "run_in": "revPBE", "as_run": ["Our DFT code calculated the response to a field and the vibrations at Γ by perturbation theory in revPBE, for the relaxed crystal."], "by_quantity": ["birefringence: revPBE, of the electrons alone, at long wavelengths; in size", "refractive index: revPBE, of the electrons alone, at long wavelengths"], "in_general": "Perturbation theory gives the electronic permittivity and, except in most magnets, the Born charges. Where it can't take the ground state's functional, another stands in. Harmonic vibrations give the ions' part. Against measurements, r²SCAN's electronic permittivity was typically 5% off (HSE06's 2%), at worst 31% high or 66% low, and the top frequency 3%. Across 120 crystals, r²SCAN's static permittivity was typically 4% off below 20, and 21% above. Our DFT code gives the electrons' response and force constants. A repeat uses VASP. Our own scripts take slopes where runs give only forces or Berry phases, impose symmetry and sum rules, find the modes, and apply Gonze and Lee's formulas."}, "notes": ["Our DFT code calculated the response to a field and the vibrations at Γ by perturbation theory in revPBE, for the relaxed crystal."], "structure": {"cell": {"a": 5.24}, "sites": [["Sr", "4a", 0, 0, 0], ["O", "4b", 0.5, 0.5, 0.5]], "relaxed_in": "revPBE", "starting_structure": "a measured one from the Crystallography Open Database"}, "values": {"electronic_permittivity": 3.75, "static_permittivity": 22.8, "refractive_index": 1.936, "birefringence": 0, "lowest_optical_vibration_at_Γ_in_cm⁻¹": 177, "highest_vibration_at_Γ_without_the_longitudinal_shift_in_cm⁻¹": 177, "highest_vibration_at_Γ_with_the_longitudinal_shift_in_cm⁻¹": 437}, "notes_on_the_results": {"notes": ["Electronic permittivity ε∞, with the ions held: 3.75. Well below the gap and above the vibrations, the mean gives a refractive index of 1.936.", "Born charges in e, as means over directions: Sr +2.43, O −2.43.", "Static permittivity, with the ions free and the cell held: 22.8. The ions' part comes from the vibration at 177 cm⁻¹, whose kinetic energy is 85% O and 15% Sr.", "Optical vibrations at Γ, without the longitudinal shift, in cm⁻¹: 177* (×3). Those marked * are infrared-active. With the field that a long polar wave brings, the highest frequency in any direction is 437 cm⁻¹."]}, "run_times": {"this_calculation": ["Our DFT code, revPBE DFPT Γ-point phonons, permittivity and Born charges with their ground state (2 atoms, 6×6×6 k-mesh, 6×6×6 k-mesh for the field's response in a reduced basis): 4 s on 4 vCPUs (Intel Xeon)."]}}